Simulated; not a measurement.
{"formula": "Ca5MnS6", "space_group": "C2/m", "property": "effective masses", "method": {"name": "r²SCAN without spin–orbit coupling or phonons, as the bare bands' conductivity masses, averaged over each edge's carriers at 300 K", "program": "The DFT code and BoltzTraP2 26.3.1", "known_error": "We have no test on magnets or on bands as narrow as its holes', whose masses depend strongly on the functional, and whose real carriers often hop as small polarons."}, "notes": ["A carrier's mass is the harmonic mean over directions.", "The distance to the next band is the least at one k-point, among the states within 0.1 eV of the edge.", "The moments are held in their order, which a real crystal may have lost at 300 K. Another order, even of nearly the same energy, can halve or double a heavy mass.", "The remaining notes are on the crystal's structure and ground state.", "r²SCAN can choose the wrong magnetic order, or give one to a crystal that really has none."], "caution": "The crystal's structure or ground state is in some doubt; see the notes after the results.", "values": {"electron_mass_mₑ": 0.56, "electron_masses_by_direction_mₑ": {"at 3° from the normal to the ab plane": 0.62, "across that direction": 0.53}, "electron_density_of_states_mass_mₑ": 1.3, "effective_density_of_conduction_states_at_300_K_per_cm3": 3.7e+19, "distance_to_the_next_conduction_band_of_its_spin_eV": 0.43, "hole_mass_mₑ": 7.6, "hole_masses_by_direction_mₑ": {"at 12° from a": 5.0, "along b": 8.1, "at 12° from the normal to the ab plane": 14}, "hole_density_of_states_mass_mₑ": 5.9, "effective_density_of_valence_states_at_300_K_per_cm3": 3.6e+20, "distance_to_the_next_valence_band_of_its_spin_eV": 0.0}, "structure": {"cell": {"a": 6.878, "b": 11.918, "c": 6.876, "beta": 109.46}, "sites": [["Ca", "2a", 0, 0, 0], ["Ca", "4g", 0, 0.333, 0], ["Ca", "4h", 0, 0.1665, 0.5], ["Mn", "2d", 0, 0.5, 0.5], ["S", "4i", 0.2593, 0, 0.7417], ["S", "8j", 0.2425, 0.3387, 0.7438]], "relaxed_in": "r²SCAN", "starting_structure": "a calculated one from the Alexandria database"}, "ground_state": {"method": "r²SCAN", "program": "dft", "energy_above_hull_meV_per_atom": 38, "magnetic_order": "antiferromagnetic"}, "notes_on_the_results": {"notes": ["The magnetic cell is twice as large as the crystal's primitive cell. That folds the bands, so the next band can be the same one, brought from another wavevector.", "The remaining notes are on the crystal's structure and ground state.", "Without a U, the gap in r²SCAN of a compound with moments on an open d shell can be several times too narrow."]}, "run_times": {"this_property": ["r²SCAN single point with band energies, 5 runs (24 atoms, 80 k-points, spin-polarised): from 35 s (bands at 34 k-points) to 2.7 min (bands at 320 k-points) on 16 vCPUs (AMD EPYC), summing to 8.7 min.", "BoltzTraP2, band interpolation and Boltzmann transport (24 atoms, 16 bands, 504 irreducible k-points): 6 s on 4 vCPUs (AMD EPYC).", "Together these used 2.3 vCPU-hours."]}}